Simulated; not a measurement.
{"formula": "Ba2MgSi2O7", "space_group": "C2/c", "property": "orbital make-up of the electronic states", "method": {"name": "r²SCAN, with Löwdin's projections of the states", "program": "our DFT code", "known_error": "In our tests on 61 crystals, our DFT code and VASP agreed within 0.05 eV on a centre and 1 point on a share nine times in ten, but another choice of orbitals often changes a share by 10 to 60% of itself, and typically moves a centre by 0.1 eV, or by 0.3 for an early metal's d and 0.7 for a metal's p."}, "notes": ["Our DFT code projects the states on free atoms' orbitals, made orthogonal by Löwdin's method, and our own script averages over energy, so counts and shares are approximate.", "A shell's centre is the mean energy of the middle 80% of its filled states, over all its element's atoms, and its marks are the means around their 10% and 90% points. Its count includes its share of the bonds, so a formally empty shell has one too.", "What a shell has below the lowest energy that is counted, as in the 2s bands of N, O and F, is left out, so its count can be short.", "Energies are from the valence-band top, and states are counted down to −12 eV, or −17 for Ba 5p. A shell may have gaps between its marks, so its centre is a mean and needn't be a level. Weight in a distant band can pull a mark far out, and the centre too.", "The shares of the highest filled and the lowest empty state are means over any states that are degenerate with them. Those within 0.3 eV can differ, since a flatter band nearby can outweigh that state.", "The empty d shell of Ba is projected on for the shares, and not for the counts.", "The d shell of Ba is wide enough to take in part of the neighbours' states, so its weight in the filled states can be too high.", "These states are calculated without spin–orbit coupling, which would split Ba 5p.", "The remaining notes are on the crystal's structure and ground state.", "The gap in r²SCAN is typically 20 to 30% too narrow, by our tests."], "caution": "Some of these results are doubtful; see the notes after them.", "values": {"filled_shells": {"Ba 5p": {"electrons_per_atom": 5.9, "centre_eV": -10.1, "lower_mark_eV": -10.3, "upper_mark_eV": -9.2}, "Si 3p": {"electrons_per_atom": 0.9, "centre_eV": -3.53, "lower_mark_eV": -6.2, "upper_mark_eV": -1.7}, "O 2p": {"electrons_per_atom": 5.3, "centre_eV": -1.92, "lower_mark_eV": -4.7, "upper_mark_eV": -0.3}}, "shares_within_0.3_eV_of_the_valence_band_top_percent": {"O 2p": 95, "Ba 5d": 2, "the rest": 3}, "shares_within_0.3_eV_of_the_conduction_band_bottom_percent": {"Ba 5d": 16, "O 2p": 4, "Si 3p": 1, "the rest": 79}, "shares_of_the_highest_filled_state_percent": {"O 2p": 96, "Ba 5d": 1, "the rest": 2}, "shares_of_the_lowest_empty_state_percent": {"Ba 5d": 11, "O 2p": 2, "the rest": 87}}, "structure": {"cell": {"a": 8.429, "b": 10.739, "c": 8.463, "beta": 110.77}, "sites": [["Ba", "8f", 0.2264, 0.0437, 0.4742], ["Mg", "4e", 0, 0.7417, 0.25], ["Si", "8f", 0.1145, 0.2835, 0.1367], ["O", "4e", 0, 0.3343, 0.25], ["O", "8f", 0.0291, 0.3523, 0.9551], ["O", "8f", 0.1105, 0.1337, 0.132], ["O", "8f", 0.1983, 0.1567, 0.7673]], "relaxed_in": "r²SCAN", "starting_structure": "a calculated one from the Materials Project"}, "ground_state": {"method": "r²SCAN", "program": "our DFT code", "energy_above_hull_meV_per_atom": 0, "magnetic_order": "none"}, "notes_on_the_results": {"notes": ["The highest energy at which Ba 5p holds most of the states is −9.86 eV, and the next band begins 2.60 eV above that.", "The rest of the states lies in shells that aren't named, such as most elements' outer s, or in no orbital, as between the atoms. At the conduction-band bottom it is so large that the named shells are a poor description. Most metals' empty p shells aren't projected on, so their neighbours' counts and shares take in part of that weight."]}, "run_times": {"this_property": ["Our DFT code, r²SCAN single point with density of states, 2 runs (24 atoms, 4×4×4 k-mesh, 567-point k-mesh for the density of states): 40 to 41 s each on 16 vCPUs (AMD EPYC).", "Of these, the runs added for the analysis of the shells (methods run: r²SCAN) used 11 vCPU-minutes.", "Of these, the runs added for the analysis of the band edges (methods run: r²SCAN) used 11 vCPU-minutes.", "A calculation may also rest on runs that weren't added for it."]}}